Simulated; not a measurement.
{"formula": "Mn2Pd9In", "space_group": "P4/mmm", "property": "electric field gradients and quadrupole couplings", "method": {"name": "r²SCAN", "program": "our DFT code", "known_error": "In our tests on 74 crystals, none a known magnet or with a U, 83 quadrupole couplings lay typically 10% from the measured ones, but small ones can be far off, and in four salts with nearly degenerate d orbitals Fe's Mössbauer splittings were mostly 1.6 to 3 times too large."}, "notes": ["The gradients are for atoms at rest. Vzz is the tensor's principal value of largest size. A coupling is the size of eQVzz/h, for the isotope's tabulated quadrupole moment Q (Stone, IAEA, INDC(NDS)-0833, 2021). A site's number counts its element's sites in the structure's order.", "Spin–orbit coupling is left out, which can move the gradients at and beside In. In our tests it moved some heavy elements' by next to nothing, and Bi's in Bi₂Se₃ by over half.", "The gradients are those of the magnetic state, whose order, uneven filling of the orbitals or slight distortion can give a site a gradient or an asymmetry that the structure's symmetry forbids. Where it makes a site's atoms differ, the largest is given. An NQR line leaves out the hyperfine field of that order, which would split it.", "The remaining notes are on the crystal's structure and ground state.", "r²SCAN can give a metal moments that are too large, or that the real one lacks, and can choose the wrong order."], "caution": "Some of these results are doubtful; see the notes after them.", "values": {"sites": {"Mn": {"Vzz_1e21_V_per_m2": -0.1, "asymmetry": 0.0, "isotope": "55Mn", "quadrupole_coupling_size_MHz": 0.793, "highest_NQR_line_MHz": 0.238}, "Pd1": {"Vzz_1e21_V_per_m2": -4.97, "asymmetry": 0.0, "isotope": "105Pd", "quadrupole_coupling_size_MHz": 79.3, "highest_NQR_line_MHz": 23.8}, "Pd2": {"Vzz_1e21_V_per_m2": -2.09, "asymmetry": 0.58, "isotope": "105Pd", "quadrupole_coupling_size_MHz": 33.3, "highest_NQR_line_MHz": 9.45}, "Pd3": {"Vzz_1e21_V_per_m2": -1.94, "asymmetry": 0.0, "isotope": "105Pd", "quadrupole_coupling_size_MHz": 30.9, "highest_NQR_line_MHz": 9.27}, "Pd4": {"Vzz_1e21_V_per_m2": -3.02, "asymmetry": 0.16, "isotope": "105Pd", "quadrupole_coupling_size_MHz": 48.1, "highest_NQR_line_MHz": 14.4}, "In": {"Vzz_1e21_V_per_m2": 0.21, "asymmetry": 0.0, "Vzz_axis": "along c", "isotope": "115In", "quadrupole_coupling_size_MHz": 3.88, "highest_NQR_line_MHz": 0.646}}}, "structure": {"cell": {"a": 3.934, "c": 11.795}, "sites": [["Mn", "2g", 0, 0, 0.3357], ["Pd", "1c", 0.5, 0.5, 0], ["Pd", "2e", 0, 0.5, 0.5], ["Pd", "2h", 0.5, 0.5, 0.3371], ["Pd", "4i", 0, 0.5, 0.1733], ["In", "1a", 0, 0, 0]], "relaxed_in": "r²SCAN", "starting_structure": "a calculated one from the Alexandria database"}, "ground_state": {"method": "r²SCAN", "program": "our DFT code", "energy_above_hull_meV_per_atom": 13, "magnetic_order": "ferromagnetic", "kind_of_order_is_decided_in_this_method": false}, "notes_on_the_results": {"notes": ["At In, a coarser mesh of k-points changes the gradient by 10%.", "By Löwdin's projections, In's p orbital along the axis of Vzz holds 0.72 electrons, and the two across it 0.67 each on average. These counts move charge from anions to cations, so they compare only between sites with like neighbours, and to about 0.03 electron. In our tests an imbalance of under 0.2 electron followed the gradient poorly.", "The gradient at Pd1, Pd2, Pd3 and Pd4 is what is left of large parts that cancel. In our repeats of gradients over 0.3 × 10²¹ V/m² that passed our other checks, our DFT code's and VASP's sizes differed by over a quarter at 3 of 36 sites of Pd and 12 of 55 of Pt.", "At Mn, Pd1, Pd2, Pd3 and Pd4, a coarser mesh of k-points may change the gradient by up to a quarter, or by 0.04 × 10²¹ V/m² where it is small.", "The remaining notes are on the crystal's structure and ground state.", "The magnetic order is undecided, since the lowest states are too close to rank with confidence."]}, "run_times": {"this_property": ["Our DFT code, r²SCAN single point with electric field gradients, 2 runs (12 atoms, spin-polarised): 27 s (1,014 k-points) and 32 s (486 k-points) on 16 vCPUs (AMD EPYC).", "Our DFT code, r²SCAN single point (12 atoms, 648 k-points, spin-polarised): 47 s on 16 vCPUs (AMD EPYC).", "Together these used 28 vCPU-minutes."]}}